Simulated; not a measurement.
{"series": "MoCp(CO)2(NO)* → MoCp(CO)2* + NO* (Cp is cyclopentadienyl, C5H5), on the clean faces of conductors", "what_changes": "the face", "about": "These values are gathered from the members' own records, and the series may have further members that aren't given here. A pair of members is compared in the methods that have both. The methods disagree on it if two put it in opposite orders, each by more than any stated margin, and it's otherwise too close to tell if one is within that margin. Signs are counted likewise. A percentage is null where the mean size is within the margin. Agreement between methods doesn't show that they're right.", "quantities": [{"quantity": "the reaction's energy, in eV", "methods_and_checks": ["Plane-wave PAW DFT. rev-vdW-DF2 made the structures and vibrations, from starts that learned potentials proposed, and r²SCAN+rVV10, optB88-vdW and RPBE are single points on those structures. optB88-vdW is close kin to rev-vdW-DF2, so their agreement shows little, and RPBE has no dispersion, so it binds large fragments too weakly. A star marks what is adsorbed. Each fragment is alone in its cell on a clean face, where a film that grows is crowded and rough. Energies are electronic, with no zero-point energy unless they say so. Against 9 binding energies of H, O and small molecules on Ru, Rh and Ir, derived from measurements, the mean absolute error was 0.33 eV (29% of the mean size) in rev-vdW-DF2, 0.49 (43%) in r²SCAN+rVV10, 0.33 (29%) in optB88-vdW and 0.29 (25%) in RPBE. In rev-vdW-DF2, all of them were too strong. RPBE's error is mostly that of NH₃ and two alkanes, which it binds too weakly or not at all. In rev-vdW-DF2, 7 differences between them of over 0.2 eV (0.61 on average) were 25% off, and 100% had the right sign. So rev-vdW-DF2 missed our pass mark (0.2 eV and 25%, with differences under 50% off and 85% right in sign). Trends between faces are barely tested. No measured case had a halogen, a precursor or a large ligand, or was on Mo or a compound. In all 26 whole reactions that were checked against tabulated enthalpies (of metal halides, carbonyls and RuO₄), all four methods put the way from the gaseous precursor to the film too far uphill, by a mean 1.6 to 1.9 eV a molecule (47% to 57% of the mean size). Their spread doesn't show this error, and how it's shared among the steps is unknown."], "members": [{"member": "Mo(110)", "rev-vdW-DF2": -0.37, "r²SCAN+rVV10": -0.49, "optB88-vdW": -0.37, "RPBE": -0.38}, {"member": "Mo(111)", "note": "MoCp(CO)2(NO)* has a ring that lies on the slab, and holds its Mo by only one carbon, so it's well on the way to splitting.", "rev-vdW-DF2": -0.22, "r²SCAN+rVV10": -0.18, "optB88-vdW": -0.05, "RPBE": -0.01}, {"member": "Mo(321)", "rev-vdW-DF2": -0.19, "r²SCAN+rVV10": -0.25, "optB88-vdW": -0.11, "RPBE": -0.42}], "agreement": {"margin": 0.05, "all methods but RPBE": {"on_each_member's_sign": {"agree": 2, "disagree": 0, "too_close_to_tell": 1}, "on_each_pair's_order": {"agree": 2, "disagree": 0, "too_close_to_tell": 1}}, "all methods": {"on_each_member's_sign": {"agree": 2, "disagree": 0, "too_close_to_tell": 1}, "on_each_pair's_order": {"agree": 1, "disagree": 0, "too_close_to_tell": 2}}, "r²SCAN+rVV10 against rev-vdW-DF2": {"on_each_member's_sign": {"agree": 3, "disagree": 0}, "on_each_pair's_order": {"agree": 2, "disagree": 0, "too_close_to_tell": 1}, "mean_difference": -0.0467, "mean_absolute_difference_as_percent_of_the_mean_size": 28.2, "mean_absolute_difference_in_changes_between_members_as_percent_of_their_mean_size": 88.9}, "optB88-vdW against rev-vdW-DF2": {"on_each_member's_sign": {"agree": 2, "disagree": 0, "too_close_to_tell": 1}, "on_each_pair's_order": {"agree": 2, "disagree": 0, "too_close_to_tell": 1}, "mean_difference": 0.0833, "mean_absolute_difference_as_percent_of_the_mean_size": 32.1, "mean_absolute_difference_in_changes_between_members_as_percent_of_their_mean_size": 94.4}, "RPBE against rev-vdW-DF2": {"on_each_member's_sign": {"agree": 2, "disagree": 0, "too_close_to_tell": 1}, "on_each_pair's_order": {"agree": 1, "disagree": 0, "too_close_to_tell": 2}, "mean_difference": -0.01, "mean_absolute_difference_as_percent_of_the_mean_size": 57.7, "mean_absolute_difference_in_changes_between_members_as_percent_of_their_mean_size": 244.4}}}, {"quantity": "the barrier, as the rise from the reactants to the highest of them, the top and the products, in eV", "methods_and_checks": ["Plane-wave PAW DFT. rev-vdW-DF2 made the structures and vibrations, from starts that learned potentials proposed, and r²SCAN+rVV10, optB88-vdW and RPBE are single points on those structures. optB88-vdW is close kin to rev-vdW-DF2, so their agreement shows little, and RPBE has no dispersion, so it binds large fragments too weakly. A star marks what is adsorbed. Each fragment is alone in its cell on a clean face, where a film that grows is crowded and rough. Energies are electronic, with no zero-point energy unless they say so. Against 15 barriers of small molecules on Ru, Rh, Ir and NiAl, derived from measurements (three are those of functionals that match molecular beams, one of them RPBE), the mean absolute error was 0.41 eV (46% of the mean size) in rev-vdW-DF2, 0.50 (55%) in r²SCAN+rVV10, 0.35 (39%) in optB88-vdW and 0.16 (18%) in RPBE. On average rev-vdW-DF2 put the 7 from the gas 0.56 eV (77%) too low, the 5 splittings on the surface 0.29 eV (31%) too low and the 3 recombinations 0.28 eV (22%) too high. In rev-vdW-DF2, 29 differences between them of over 0.2 eV (0.87 on average) were 58% off, and 86% had the right sign. So rev-vdW-DF2 missed our pass mark (0.2 eV and 25%, with differences under 50% off and 85% right in sign). RPBE met it. Trends between faces are barely tested. No measured case had a halogen, a precursor or a large ligand, or was on Mo or a silicide. In all 26 whole reactions that were checked against tabulated enthalpies (of metal halides, carbonyls and RuO₄), all four methods put the way from the gaseous precursor to the film too far uphill, by a mean 1.6 to 1.9 eV a molecule (47% to 57% of the mean size). Their spread doesn't show this error, and how it's shared among the steps is unknown."], "members": [{"member": "Mo(110)", "note": "On PET-MAD the molecule broke as it landed in 39 of 112 tries, so it probably also has a faster way to split than this one.", "rev-vdW-DF2": 0.52, "r²SCAN+rVV10": 0.51, "optB88-vdW": 0.53, "RPBE": 0.55}, {"member": "Mo(111)", "note": "MoCp(CO)2(NO)* has a ring that lies on the slab, and holds its Mo by only one carbon, so it's well on the way to splitting. On PET-MAD the molecule broke as it landed in 14 of 112 tries, so it probably also has a faster way to split than this one.", "rev-vdW-DF2": 0.07, "r²SCAN+rVV10": 0.16, "optB88-vdW": 0.06, "RPBE": 0.0}, {"member": "Mo(321)", "note": "On the lowest proposed path DFT couldn't converge this step's saddle, so the barrier is only an estimate, which may be too high or too low. On PET-MAD the molecule broke as it landed in 11 of 64 tries, so it probably also has a faster way to split than this one.", "rev-vdW-DF2": 0.59, "r²SCAN+rVV10": 0.64, "optB88-vdW": 0.6, "RPBE": 0.5}], "agreement": {"margin": 0.05, "all methods but RPBE": {"on_each_member's_sign": {"agree": 3, "disagree": 0}, "on_each_pair's_order": {"agree": 3, "disagree": 0}}, "all methods": {"on_each_member's_sign": {"agree": 2, "disagree": 0, "too_close_to_tell": 1}, "on_each_pair's_order": {"agree": 2, "disagree": 0, "too_close_to_tell": 1}}, "r²SCAN+rVV10 against rev-vdW-DF2": {"on_each_member's_sign": {"agree": 3, "disagree": 0}, "on_each_pair's_order": {"agree": 3, "disagree": 0}, "mean_difference": 0.0433, "mean_absolute_difference_as_percent_of_the_mean_size": 12.7, "mean_absolute_difference_in_changes_between_members_as_percent_of_their_mean_size": 19.2}, "optB88-vdW against rev-vdW-DF2": {"on_each_member's_sign": {"agree": 3, "disagree": 0}, "on_each_pair's_order": {"agree": 3, "disagree": 0}, "mean_difference": 0.00333, "mean_absolute_difference_as_percent_of_the_mean_size": 2.5, "mean_absolute_difference_in_changes_between_members_as_percent_of_their_mean_size": 3.8}, "RPBE against rev-vdW-DF2": {"on_each_member's_sign": {"agree": 2, "disagree": 0, "too_close_to_tell": 1}, "on_each_pair's_order": {"agree": 2, "disagree": 0, "too_close_to_tell": 1}, "mean_difference": -0.0433, "mean_absolute_difference_as_percent_of_the_mean_size": 16.1, "mean_absolute_difference_in_changes_between_members_as_percent_of_their_mean_size": 23.1}}}]}